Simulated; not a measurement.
{"formula": "Y3Ni2Ge2", "space_group": "Immm", "property": "optical response and colour of a metal", "method": {"name": "r²SCAN", "program": "dft", "known_error": "In our tests on 21 metals, its reflectance near 633 nm missed the measured one by 4 percentage points in the median, but by 19 to 28 in copper, TiN and AuAl₂, and in an earlier test by 38 in VN."}, "notes": ["The spectrum is that of independent particles, without local fields or spin–orbit coupling. The free electrons' damping isn't calculated, but taken as 0.1 eV. The transitions between bands are smeared by 0.1 eV, and their lifetimes, which would smooth peaks and dips, are left out.", "A reflectance is a flat surface's at normal incidence, and the colour is that of its mirror reflection in daylight. They and ε are means over polarisations. The film is free-standing and has that mean ε, and the sunlight is AM1.5G. The sphere is far smaller than the wavelength, and a value for a range is a mean over photon energy.", "The lowest plasmon is taken as the first energy at which ε₁ rises through zero with an ε₂ under 2, or under 5 if that zero is sharp. The strongest peak of energy loss can lie far higher. Over 8 eV ε₁ often grazes zero, so the plasmon can be many eV wide, and another zero could have counted. Its energy hasn't been tested against measurement."], "values": {"unscreened_plasma_energy_of_free_electrons_eV": 2.79, "least_unscreened_plasma_energy_over_polarisations_eV": 1.93, "polarisation_of_plasmon_and_onset": "along a", "lowest_plasmon_eV": 14.48, "interband_onset_eV": null, "reflectance_percent": {"450 nm": 39, "550 nm": 48, "633 nm": 53, "650 nm": 54}, "permittivity_at_633_nm": {"ε1": -3.2, "ε2": 14}, "interband_ε2": {"0.5 eV": 38, "0.75 eV": 32, "1 eV": 41, "1.25 eV": 26, "1.5 eV": 25, "2 eV": 14, "3 eV": 9.2, "5 eV": 7.9}, "plasmonic_quality_−ε1/ε2_at_633_nm": 0.22, "colour_CIELAB": {"L*": 75, "a*": 4, "b*": 10, "C*": 11}, "sunlight_absorbed_by_an_opaque_piece_percent": 46, "daylight_through_a_10_nm_film_percent": 38, "width_of_hyperbolic_range_eV": 0.0, "absorption_of_a_small_sphere_in_water_um2_per_um3": {"400 to 700 nm": 22, "700 to 1350 nm": 5.8}, "mean_interband_ε2_from_800_to_2500_nm": 32}, "structure": {"cell": {"a": 4.128, "b": 4.101, "c": 17.007}, "sites": [["Y", "2a", 0, 0, 0], ["Y", "4j", 0.5, 0, 0.1783], ["Ni", "4i", 0, 0, 0.4329], ["Ge", "4j", 0.5, 0, 0.3598]], "relaxed_in": "r²SCAN", "starting_structure": "a guess, made by putting other elements into a known structure and scaling its cell"}, "ground_state": {"method": "r²SCAN", "program": "dft", "energy_above_hull_meV_per_atom": 43, "magnetic_order": "none"}, "notes_on_the_results": {"notes": ["The free electrons' plasma energy is 2.79 eV (3.6 along a, 2.6 along b and 1.9 along c). The plasmon is given for light polarised along a, where the crystal conducts best. That polarisation's ε₁ first rises through zero at 0.76 eV, but with an ε₂ of 32 that is too damped to count as a plasmon. The lowest zero that is sharp, or has little loss, is the plasmon at 14.48 eV.", "For light polarised along a, the ε₂ of the transitions between bands is already over 1 at 0.3 eV, the lowest energy that is looked at, so no onset is given. A clear window, in which it stays under 1 just above the plasmon, is looked for only where the plasmon lies under 5 eV.", "At 633 nm, depending on the polarisation, it reflects 51% along a, 50% along b and 59% along c, a contrast of 10 points by the unrounded values.", "The absorption of a small sphere of it in water has no strong, clear peak between 0.5 and 5 eV, but rises to 54 μm² per μm³ by 5 eV. The sphere's plasmon needs ε₁ near −3.5 and a small ε₂.", "From 3.71 eV to 4.31 eV, ε₁ is negative for one polarisation and positive for another, and that is the widest of several such stretches. But to count as hyperbolic it has to be larger in size than ε₂ in both, and no such range is 0.05 eV wide. Within that stretch it comes nearest at 3.88 eV, where ε is 2.3 + 7.7i along a, 3.2 + 8.6i along b and −1.6 + 8.7i along c."]}, "run_times": {"this_property": ["r²SCAN single point with independent-particle optics (7 atoms, 512 k-points, 117 bands, k·p interpolation between the k-points): 2.1 min on 4 vCPUs (AMD EPYC)."]}}